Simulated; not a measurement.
{"conductor": "Al3Ti (D022)", "space_group": "I4/mmm (139)", "shape": "a free-standing wire along [110]", "atoms_in_the_bare_cut's_repeat": "Al15Ti5", "nominal_diameter_nm_at_r²SCAN's_lattice": 0.86, "series": ["The wires of Al3Ti (D022) along [110]", "Conductors' bare wires of about 0.8 nm in diameter"], "about": "The ballistic conductance counts the channels that are open along the current, with the atoms at rest. It's the most that this perfect periodic structure could pass, with ideal contacts, and isn't a resistivity: a real line conducts far less once it's longer than a mean free path, and roughness can scatter its surface's states most.", "method": "Plane-wave PAW DFT in VASP, in r²SCAN, PBEsol and RPBE, at 450 eV, with the datasets Al and Ti_pv, about 11 Å of vacuum and no dipole correction. The structure is r²SCAN's, and in PBEsol and RPBE it's scaled evenly to that method's own bulk volume, without being relaxed again. The self-consistent run, which gives the work function, has a Gaussian smearing of 0.06 eV, and k-points that span 60 Å or more. In its fixed potential we took the bands and their slopes at 36 k-points in r²SCAN, on a mesh that is 3 times as fine near the Fermi level. Our own script then continued each level linearly across its cell of that mesh, found the chemical potential at 300 K, and averaged the number of open channels over the electrons' energies. The bulk's values are calculated likewise, along the same direction. The nominal diameter and cross-section are those of a cylinder that holds the conductor's atoms at the bulk's mean volume for an atom. The excess energy is at 0 K, over as much of the bulk crystal as its atoms make. 1 fΩ m² is 10⁻¹⁵ Ω m², and one quantum is 77.5 µS.", "structure_found_by": "Of the round cuts of about this diameter through the crystal, we took the one that breaks the fewest bonds for its girth and keeps near the formula, by a count of bonds and not by DFT. It keeps r²SCAN's bulk lattice along its axis, in the shortest repeat. PBEsol relaxed all its atoms, both as cut and from a shaken start with no symmetry. The shaken one ended no lower, to within 7 meV, so r²SCAN then relaxed the other. Longer repeats and other packings weren't searched, so it needn't be the lowest form, and a real wire might reconstruct or break up. r²SCAN's relaxation has 0.1 eV of smearing, and k-points that span 80 Å or more. With those it also tried a start with parallel moments and one with mixed signs, and larger moments where a start didn't settle. The cell is 0.214 eV lower with moments, so it was relaxed again with them, and the other methods start from those. Each method's final run also started from larger moments, whose state is taken, with no further relaxation, if it's over 3 meV lower. r²SCAN was also searched again with its final run's settings, from parallel and mixed moments, and the lowest settled state is taken if it's over 3 meV lower, in that method alone and with no further relaxation. Another magnetic order may be lower still.", "tests": "Our sums gave free electrons' exact conductance within 1% in one, two and three dimensions, but they can miscount at a node or a small gap, usually upwards, unless the mesh there is very fine. Several metals' bulk conductances are within about 1% of those that a second code, our DFT code, gave by another method, and CoSi's and CuAl2's within 3%. A finer mesh moved most tested bulks' by at most about 1%. In six wires, of Cu, Ru, Mo, NiAl, CoSi and NbAs, a cutoff of 600 eV, 5 Å more vacuum or denser k-points in the self-consistent run moved r²SCAN's conductance by at most 1.3%, its excess energy by 0.2% and its work function by 0.09 eV (2%). Two other settings matter more. ", "lab_check": "The conductance hasn't been checked against measurements. The work functions missed our check, on 24 clean faces of ten elements, in films of 1.5 nm or more, against Derry, Kern and Worth's recommended values (as arXiv:1902.07811 quotes them). On average r²SCAN's were 0.28 eV (5.9%) off, PBEsol's 0.20 eV (4.2%) and RPBE's 0.41 eV (8.7%), mostly too low, where our mark was 5%. Their changes between faces were 38 to 43% off, against a mark of 35%, though about 89% had the right sign.", "doubts": ["Some of these results are doubtful; see the notes after them."], "results": {"r²SCAN": {"ballistic_conductance_along": {"[110]": {"in_quanta_of_2e2_over_h": 2.55, "per_area_of_the_cross_section_per_fOhm_m2": 0.342, "the_bulk's_per_fOhm_m2": 0.494, "over_the_bulk's": 0.693, "quanta_with_the_chemical_potential_shifted_by_eV": {"-0.2": 3.15, "-0.1": 3.26, "+0.1": 3.05, "+0.2": 3.96}, "percent_in_the_up_spin": 49, "conductivity_over_the_bulk's_if_all_states_had_one_lifetime": 0.419}}, "density_of_states_at_the_chemical_potential_per_eV_and_atom_of_the_conductor": 0.366, "the_bulk's_density_of_states": 0.395, "work_function_eV": 3.99, "excess_energy_eV_per_atom": 0.833, "excess_energy_per_nominal_surface_J_m2": 1.83, "moments_in_the_atoms'_spheres_muB": {"least": -1.22, "most": 1.6, "sum": 1.46}}, "PBEsol": {"lengths_scaled_by": 0.999, "ballistic_conductance_along": {"[110]": {"in_quanta_of_2e2_over_h": 3.51, "per_area_of_the_cross_section_per_fOhm_m2": 0.472, "the_bulk's_per_fOhm_m2": 0.49, "over_the_bulk's": 0.963, "quanta_with_the_chemical_potential_shifted_by_eV": {"-0.2": 3.04, "-0.1": 3.24, "+0.1": 3.54, "+0.2": 3.72}, "percent_in_the_up_spin": 55, "conductivity_over_the_bulk's_if_all_states_had_one_lifetime": 0.431}}, "density_of_states_at_the_chemical_potential_per_eV_and_atom_of_the_conductor": 0.777, "the_bulk's_density_of_states": 0.424, "work_function_eV": 4.02, "excess_energy_eV_per_atom": 0.871, "excess_energy_per_nominal_surface_J_m2": 1.92, "moments_in_the_atoms'_spheres_muB": {"least": -0.43, "most": 0.92, "sum": 0.82}}, "RPBE": {"lengths_scaled_by": 1.0133, "ballistic_conductance_along": {"[110]": {"in_quanta_of_2e2_over_h": 3.61, "per_area_of_the_cross_section_per_fOhm_m2": 0.471, "the_bulk's_per_fOhm_m2": 0.479, "over_the_bulk's": 0.984, "quanta_with_the_chemical_potential_shifted_by_eV": {"-0.2": 3.03, "-0.1": 3.67, "+0.1": 3.3, "+0.2": 3.03}, "percent_in_the_up_spin": 52, "conductivity_over_the_bulk's_if_all_states_had_one_lifetime": 0.439}}, "density_of_states_at_the_chemical_potential_per_eV_and_atom_of_the_conductor": 0.825, "the_bulk's_density_of_states": 0.438, "work_function_eV": 3.89, "excess_energy_eV_per_atom": 0.736, "excess_energy_per_nominal_surface_J_m2": 1.58, "moments_in_the_atoms'_spheres_muB": {"least": -0.84, "most": 1.34, "sum": 1.11}}}, "agreement_on_the_conductance_per_area": {"[110]": {"range_across_methods_as_percent_of_their_mean": 30, "it_is": "within 3% of the bulk's in at least one method"}}, "inside_the_wire": {"about": "In r²SCAN. The shares of the conductance along [110] weigh each state by its projections on the atoms' spheres, which favour d orbitals.", "a_bond_joins_atoms_of_the_ideal_cut_within_A": 3.24, "percent_of_the_bulk's_bonds_lost": 30, "mean_change_in_a_bond's_length_percent": -1.5, "widest_distance_across_between_nuclei_A": 7.3, "percent_of_atoms_that_lost_a_bond": 80, "percent_of_the_conductance_on_those": 80}, "structure_in_r²SCAN": {"repeat_A": [[5.4056, 0.0, 0.0]], "currents'_directions": {"[110]": [1.0, 0.0, 0.0]}, "atoms_A": [["Ti", 0.0, 4.05, 6.927], ["Al", 2.703, 3.993, 7.028], ["Al", 1.348, 5.325, 9.065], ["Al", 4.058, 5.325, 9.065], ["Al", 4.017, 2.516, 9.03], ["Al", 1.389, 2.516, 9.03], ["Ti", 2.703, 6.708, 7.099], ["Al", 0.0, 6.883, 7.013], ["Ti", 2.703, 1.28, 7.047], ["Al", 0.0, 1.143, 7.042], ["Al", 4.014, 5.435, 5.053], ["Al", 1.392, 5.435, 5.053], ["Al", 1.382, 2.558, 5.091], ["Al", 4.024, 2.558, 5.091], ["Ti", 2.703, 4.064, 11.146], ["Al", 0.0, 3.798, 10.93], ["Al", 4.077, 8.033, 9.11], ["Al", 1.329, 8.033, 9.11], ["Ti", 0.0, 6.552, 11.109], ["Al", 2.703, 6.793, 11.041]], "their_moments_muB": [0.55, -0.01, 0.0, 0.0, 0.0, 0.0, 0.34, 0.02, 0.15, -0.01, 0.0, 0.0, 0.0, 0.0, 1.6, 0.01, 0.02, 0.02, -1.22, 0.0]}, "notes_on_the_results": {"doubts": ["It has moments in r²SCAN, unlike the bulk in these runs. r²SCAN tends to overestimate a metal's moments, so they may be too large or spurious.", "In r²SCAN a start from larger moments didn't settle or gave no result."]}, "run_times": ["r²SCAN relaxation of a bulk crystal, in VASP, 2 runs (4 atoms): 65 to 144 s each on 16 vCPUs (AMD EPYC).", "r²SCAN bands of a bulk crystal, in VASP (4 atoms): 1,360 s on 32 vCPUs (Intel Xeon).", "PBEsol relaxation of a bulk crystal, in VASP, 2 runs (4 atoms): 24 to 29 s each on 16 vCPUs (AMD EPYC, Intel Xeon).", "PBEsol bands of a bulk crystal, in VASP (4 atoms): 480 s on 32 vCPUs (AMD EPYC).", "RPBE relaxation of a bulk crystal, in VASP, 2 runs (4 atoms): 26 to 50 s each on 16 vCPUs (AMD EPYC).", "RPBE bands of a bulk crystal, in VASP (4 atoms): 1,020 s on 32 vCPUs (AMD EPYC).", "PBEsol relaxation of a wire, in VASP, 2 runs (20 atoms): 145 to 217 s each on 32 vCPUs (AMD EPYC).", "r²SCAN relaxation of a wire, in VASP, 2 runs (20 atoms): 362 to 377 s each on 32 vCPUs (AMD EPYC).", "r²SCAN single point of a wire, in VASP, 6 runs (20 atoms): 225 to 4,844 s each on 32 vCPUs (AMD EPYC).", "r²SCAN relaxation of a wire, in VASP, which ended unfinished (20 atoms): 798 s on 32 vCPUs (Intel Xeon).", "r²SCAN bands of a wire, in VASP (20 atoms): 1,112 s on 32 vCPUs (AMD EPYC).", "r²SCAN single point of a bulk crystal, in VASP (4 atoms): 271 s on 16 vCPUs (Intel Xeon).", "PBEsol bands of a wire, in VASP (20 atoms): 568 s on 32 vCPUs (AMD EPYC).", "PBEsol single point of a wire, in VASP (20 atoms): 141 s on 32 vCPUs (AMD EPYC).", "PBEsol single point of a bulk crystal, in VASP (4 atoms): 86 s on 16 vCPUs (Intel Xeon).", "RPBE bands of a wire, in VASP (20 atoms): 579 s on 32 vCPUs (AMD EPYC).", "RPBE single point of a wire, in VASP (20 atoms): 126 s on 32 vCPUs (Intel Xeon).", "RPBE single point of a bulk crystal, in VASP (4 atoms): 83 s on 16 vCPUs (AMD EPYC)."]}